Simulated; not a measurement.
{"formula": "SrInSi", "space_group": "C2/m", "property": "electric field gradients and quadrupole couplings", "method": {"name": "r²SCAN", "program": "dft", "known_error": "In our tests on 74 crystals, 83 quadrupole couplings of various elements lay typically 10% from the measured ones, and within 25% four times in five, though small ones can be far off."}, "notes": ["The gradients are for atoms at rest. Vzz is the tensor's principal value of largest size. A coupling is the size of eQVzz/h, for the isotope's tabulated quadrupole moment Q (Stone, IAEA, INDC(NDS)-0833, 2021).", "Spin–orbit coupling is left out, which can move the gradients at and beside In. In our tests it moved some heavy elements' by next to nothing, and Bi's in Bi₂Se₃ by over half."], "caution": "Some of these results are doubtful; see the notes after them.", "values": {"sites": {"Sr": {"Vzz_1e21_V_per_m2": 1.57, "asymmetry": 0.42, "isotope": "87Sr", "quadrupole_coupling_size_MHz": 11.5, "highest_NQR_line_MHz": 1.9}, "In": {"Vzz_1e21_V_per_m2": 7.62, "asymmetry": 0.12, "Vzz_axis": "along c", "isotope": "115In", "quadrupole_coupling_size_MHz": 142, "highest_NQR_line_MHz": 23.7}, "Si": {"Vzz_1e21_V_per_m2": -2.99, "asymmetry": 0.19}}}, "structure": {"cell": {"a": 16.409, "b": 4.951, "c": 4.011, "beta": 104.03}, "sites": [["Sr", "4i", 0.1077, 0, 0.3536], ["In", "4i", 0.2932, 0, 0.0855], ["Si", "4i", 0.4588, 0, 0.2098]], "relaxed_in": "r²SCAN", "starting_structure": "a calculated one from the Alexandria database"}, "ground_state": {"method": "r²SCAN", "program": "dft", "energy_above_hull_meV_per_atom": 54, "magnetic_order": "none"}, "notes_on_the_results": {"notes": ["By Löwdin's projections, In's p orbital along the axis of Vzz holds 0.70 electrons, and the two across it 0.71 each on average. These counts move charge from anions to cations, so they compare only between sites with like neighbours, and to about 0.03 electron. In our tests an imbalance of under 0.2 electron followed the gradient poorly.", "At Sr and Si, a coarser mesh of k-points may change the gradient by up to a quarter, or by 0.04 × 10²¹ V/m² where it is small."]}, "run_times": {"this_property": ["r²SCAN single point with electric field gradients, 2 runs (6 atoms): 7 s (1,200 k-points) and 9 s (2,720 k-points) on 16 vCPUs (AMD EPYC).", "r²SCAN single point (6 atoms, 576 k-points): 44 s on 4 vCPUs (Intel Xeon).", "Together these used 7.2 vCPU-minutes."]}}